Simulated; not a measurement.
{"formula": "Cd2BeO3", "space_group": "Cmc2_1", "property": "surface energy and band edges", "of": {"face": "(1 1 0)", "termination": "O, with CdBeO at 0.36 Å beneath it as cut"}, "method": {"name": "r²SCAN on a slab, with HSE06 for the band edges that are marked so", "program": "dft", "known_error": "In our tests on ten faces, ionisation energies were on average 0.4 eV off in HSE06 and 0.8 in r²SCAN, and up to 1.1 and 1.7 too low (MgO), and seven faces' affinities 0.3 and 0.4 eV off on average, and up to 0.9 and 1.2; the surface energy is untested."}, "notes": ["The cut breaks 6.9 Be–O (1.64 Å) and 6.9 Cd–O (2.22 Å) bonds per nm², for the two new faces together.", "The slab is bare and stoichiometric. A learned potential (PET-OMat) chose its cut and starting positions, from which r²SCAN relaxed it, with its middle held. A reconstruction may have been missed.", "The remaining notes are on the crystal's structure and ground state.", "The gap of an oxide of Zn, Cd, In or tetravalent Sn in r²SCAN is often half the real one."], "structure": {"cell": {"a": 10.066, "b": 5.78, "c": 4.972}, "sites": [["Cd", "8b", 0.1554, 0.186, 0], ["Be", "4a", 0, 0.3484, 0.4795], ["O", "4a", 0, 0.4127, 0.1562], ["O", "8b", 0.1367, 0.1936, 0.5453]], "relaxed_in": "r²SCAN", "starting_structure": "a calculated one from the Alexandria database", "slab": {"atoms": 48, "thickness_A": 20.0, "surface_cell": {"a": 4.97, "b": 5.8, "gamma": 90.0}}}, "values": {"surface_energy_J_per_m2": 1.11, "ionisation_energy_eV": 6.34, "electron_affinity_eV": 5.15, "ionisation_energy_hse06_eV": 6.98, "electron_affinity_hse06_eV": 4.83, "gap_at_face_eV": 1.18, "tensile_surface_stress_averaged_over_directions_N_per_m": -1.0, "outer_atoms_move_out_from_slab_middle_A": {"O": -0.14}}, "ground_state": {"method": "r²SCAN", "program": "dft", "energy_above_hull_meV_per_atom": 82, "magnetic_order": "none"}, "notes_on_the_results": {"notes": ["Another cut of this face gives 1.0 J/m², as the mean of its two sides."]}, "run_times": {"this_property": ["The learned potential PET-OMat, first guess at the structure, which DFT may not use (12 atoms): 9 s on 4 vCPUs (AMD EPYC).", "The learned potential PET-OMat, screening and relaxations of candidate slabs, 3 runs (at most 128 atoms): from 61 s (1 face) to 6.8 min (13 faces) on 16 vCPUs, summing to 9.4 min.", "r²SCAN relaxation in a fixed cell, 8 runs (cell with vacuum): from 11 s (36 atoms, 12 k-points, 4 steps) to 1.7 min (144 atoms, 4 k-points, 6 steps) on 16 vCPUs (AMD EPYC), summing to 4.9 min.", "r²SCAN single point, 11 runs (cell with vacuum): from 15 s (36 atoms, 20 k-points) to 1.9 min (144 atoms, 6 k-points) on 16 vCPUs (AMD EPYC), summing to 6.3 min.", "r²SCAN single point, 6 runs: from 12 s (12 atoms, 100 k-points) to 32 s (36 atoms, 9 k-points, cell with vacuum) on 4 vCPUs (AMD EPYC), summing to 2.2 min.", "r²SCAN single point with band energies, 4 runs (cell with vacuum): from 49 s (48 atoms, 20 k-points, bands at 28 k-points) to 3.9 min (144 atoms, 6 k-points, bands at 14 k-points) on 16 vCPUs (AMD EPYC), summing to 6.7 min.", "r²SCAN single point with band energies, 2 runs (12 atoms, bands at 1 k-point): 8 s (48 k-points) and 13 s (150 k-points) on 4 vCPUs (AMD EPYC).", "HSE06 single point with band energies (12 atoms, 150 k-points, bands at 3 k-points): 26 s on 16 vCPUs (AMD EPYC).", "HSE06 single point, 4 runs (cell with vacuum): from 42 s (36 atoms, 9 k-points) to 3.6 min (96 atoms, 4 k-points) on 16 vCPUs (AMD EPYC), summing to 5.8 min.", "Together these used 9.1 vCPU-hours.", "These runs were for 4 cuts of its faces together."]}}